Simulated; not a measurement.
{"formula": "La3NbSb5", "space_group": "P6_3/mcm", "property": "electric field gradients and quadrupole couplings", "method": {"name": "r²SCAN+rVV10", "program": "dft", "known_error": "In our tests on 74 crystals, 83 quadrupole couplings of various elements lay typically 10% from the measured ones, and within 25% four times in five, though small ones can be far off."}, "notes": ["The gradients are for atoms at rest. Vzz is the tensor's principal value of largest size. A coupling is the size of eQVzz/h, for the isotope's tabulated quadrupole moment Q (Stone, IAEA, INDC(NDS)-0833, 2021). A site's number counts its element's sites in the structure's order.", "Spin–orbit coupling is left out, which can move the gradients at and beside Sb. In our tests it moved some heavy elements' by next to nothing, and Bi's in Bi₂Se₃ by over half."], "caution": "Some of these results are doubtful; see the notes after them.", "structure": {"cell": {"a": 9.585, "c": 6.253}, "sites": [["La", "6g", 0.3823, 0, 0.25], ["Nb", "2b", 0, 0, 0], ["Sb", "4d", "1/3", "2/3", 0], ["Sb", "6g", 0.7456, 0, 0.25]], "relaxed_in": "r²SCAN+rVV10", "starting_structure": "a calculated one from the Alexandria database"}, "values": {"sites": {"La": {"Vzz_1e21_V_per_m2": -2.2, "asymmetry": 0.14, "isotope": "139La", "quadrupole_coupling_size_MHz": 11.0, "highest_NQR_line_MHz": 2.35}, "Nb": {"Vzz_1e21_V_per_m2": -8.48, "asymmetry": 0.0, "isotope": "93Nb", "quadrupole_coupling_size_MHz": 65.6, "highest_NQR_line_MHz": 10.9}, "Sb1": {"Vzz_1e21_V_per_m2": 31.5, "asymmetry": 0.0, "Vzz_axis": "along c (towards a neighbouring Sb)", "isotope": "121Sb", "quadrupole_coupling_size_MHz": 414, "highest_NQR_line_MHz": 124}, "Sb2": {"Vzz_1e21_V_per_m2": 2.85, "asymmetry": 0.46, "Vzz_axis": "along c", "isotope": "121Sb", "quadrupole_coupling_size_MHz": 37.4, "highest_NQR_line_MHz": 10.8}}}, "ground_state": {"method": "r²SCAN+rVV10", "program": "dft", "energy_above_hull_meV_per_atom": 42, "magnetic_order": "none"}, "notes_on_the_results": {"notes": ["At Sb1, a coarser mesh of k-points changes the gradient by 6%.", "At Sb2, a coarser mesh of k-points changes the gradient by 8%.", "By Löwdin's projections, Sb1's p orbital along the axis of Vzz holds 0.97 electrons, and the two across it 1.29 each on average; Sb2's p orbital along the axis of Vzz holds 1.19 electrons, and the two across it 1.21 each on average. These counts move charge from anions to cations, so they compare only between sites with like neighbours, and to about 0.03 electron. In our tests such counts followed large changes of a gradient, but not always those of about 10%.", "At La and Nb, a coarser mesh of k-points may change the gradient by up to a quarter, or by 0.04 × 10²¹ V/m² where it is small."]}, "run_times": {"this_property": ["r²SCAN+rVV10 single point with electric field gradients, 2 runs (18 atoms): 18 s (216 k-points) and 28 s (490 k-points) on 16 vCPUs (Intel Xeon).", "r²SCAN+rVV10 single point (18 atoms, 216 k-points): 37 s on 16 vCPUs (Intel Xeon).", "Together these used 22 vCPU-minutes."]}}